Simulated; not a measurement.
{"formula": "YCuSn3", "space_group": "Pbcm", "property": "relaxed structure and formation energy", "method": {"name": "r²SCAN", "program": "dft", "known_error": "On alloys and other crystals with few anions or none in our tests, it missed measured formation enthalpies by 0.05 eV per atom and volumes by 1.5% on average. Its competing phases and elements may have used any of our builds. Put on one zero, their energies agreed within 0.13 meV per atom in nine of ten, but about one magnetic run in fifty ended in another state."}, "notes": ["A learned potential took the relaxation's first steps, and DFT finished it. No distortion of lower symmetry was looked for, except any that an order of spins or orbitals brings, so the crystal may be unstable against one.", "The values with spin–orbit coupling rest on a further run, with no atom moved. All the others leave it out.", "The hull is built from a list of measured and predicted phases of these elements, in the same method. Most of those were relaxed by a learned potential and then loosely by DFT, which in a few left the potential's cell as it was.", "In our tests the cohesive energies of 22 transition metals missed by 0.4 eV per atom on average, and a compound carries its elements' errors in proportion.", "The states at the Fermi level are averaged over about 0.1 eV.", "A label such as Sn1 counts that element's sites, in the structure's order.", "The formation energy is relative to hcp Y (ferromagnetic in r²SCAN, unlike the real metal; the moments lower that metal by about 40 meV per Y atom), fcc Cu and grey Sn.", "Our list of phases has no other structure of this formula, so none was compared.", "r²SCAN puts grey tin, the reference for Sn, about 0.1 eV per atom too far below white tin, the metal (against the real difference in Mehl et al., arXiv:2010.07168). So a metal's formation energy can be about 0.1 eV too high for each Sn atom, as our fit to measured intermetallics also finds, with a wide scatter. That changes its energy above the hull only where elemental Sn is a competing phase."], "values": {"formation_energy_eV_per_atom": -0.33, "energy_above_hull_meV_per_atom": 79, "cohesive_energy_eV_per_atom": 3.89, "band_gap_eV": 0.0, "states_at_fermi_level_per_eV_per_atom": 0.45, "unenhanced_sommerfeld_coefficient_mJ_per_K2_per_mol_of_atoms": 1.05, "density_g_per_cm3": 7.28, "volume_Å3_per_atom": 23.21, "magnetic_order": "none", "formation_energy_with_spin_orbit_eV_per_atom": -0.329, "band_gap_with_spin_orbit_eV": 0.0, "states_at_fermi_level_with_spin_orbit_per_eV_per_atom": 0.44, "dimensions_of_bonding": 3, "is_polar": false, "nearest_neighbours_Å": {"Cu–Sn": 2.67, "Sn–Sn": 3.02, "Y–Sn": 3.12}, "neighbours": {"Y": "9 Sn at 3.12 to 3.31 Å and 2 Cu at 3.16 Å", "Cu": "6 Sn (2 at 2.67 and 4 at 2.74 Å), 2 Cu at 3.02 Å and 2 Y at 3.16 Å", "Sn1": "4 Sn (2 at 3.02 and 2 at 3.07 Å) and 4 Y (2 at 3.26 and 2 at 3.31 Å)", "Sn2": "2 Cu at 2.67 Å (69° apart), 4 Y (1 at 3.12, 2 at 3.15 and 1 at 3.27 Å) and 1 Sn at 3.24 Å", "Sn3": "4 Cu at 2.74 Å, 1 Y at 3.17 Å and 8 Sn at 3.24 to 3.62 Å"}, "lowest_mixture_of_other_formulas": [{"formula": "YCuSn", "space_group": "F-43m", "share_of_atoms": 0.6, "formation_energy_eV_per_atom": -0.681, "structure_is_from": "our own calculations"}, {"formula": "Sn", "share_of_atoms": 0.4}], "energy_above_that_mixture_meV_per_atom": 79}, "structure": {"cell": {"a": 12.486, "b": 6.146, "c": 6.05}, "sites": [["Y", "4d", 0.1984, 0.0048, 0.25], ["Cu", "4c", 0.3855, 0.25, 0], ["Sn", "4c", 0.0012, 0.25, 0], ["Sn", "4d", 0.2684, 0.5177, 0.25], ["Sn", "4d", 0.4471, 0.8997, 0.25]], "relaxed_in": "r²SCAN", "before_relaxation": {"source": "a calculated one from the Alexandria database", "space_group": "Pbcm", "cell": {"a": 12.466, "b": 6.208, "c": 6.107}, "sites": [["Y", "4d", 0.1975, 0.0051, 0.25], ["Cu", "4c", 0.383, 0.25, 0], ["Sn", "4c", 0.0009, 0.25, 0], ["Sn", "4d", 0.261, 0.5166, 0.25], ["Sn", "4d", 0.4459, 0.8953, 0.25]]}}, "notes_on_the_results": {"notes": ["No lower state came from starting with parallel or opposed spins."]}, "run_times": {"relaxation_and_ground_state": ["The learned potential PET-MAD, first guess at the structure, which DFT may not use (20 atoms): 13 s on 4 vCPUs (AMD EPYC).", "r²SCAN single point, 2 runs (20 atoms): 33 s (24 k-points, spin-polarised) and 36 s (64 k-points, light settings) on 4 vCPUs (Intel Xeon).", "r²SCAN single point, 9 runs: from 9 s (20 atoms, 64 k-points, spin-polarised, light settings) to 69 s (40 atoms, 32 k-points, spin-polarised, light settings) on 16 vCPUs, summing to 5.2 min.", "r²SCAN relaxation, 2 runs (20 atoms): 18 s (100 k-points, 6 steps) and 58 s (196 k-points, 4 steps) on 16 vCPUs.", "r²SCAN single point with band energies (20 atoms, 100 k-points, bands at 110 k-points): 53 s on 16 vCPUs (Intel Xeon).", "r²SCAN single point with density of states (20 atoms, 75 k-points, 600-point k-mesh for the density of states): 25 s on 16 vCPUs (Intel Xeon).", "r²SCAN+SOC single point with density of states (20 atoms, 75 k-points, 600-point k-mesh for the density of states): 2.9 min on 16 vCPUs (Intel Xeon).", "Together these used 2.9 vCPU-hours."]}}